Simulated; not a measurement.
{"defect": "a vacancy of O", "place": "2.3 Å into the amorphous Al₂O₃ from interface 1, orthorhombic Hf₀.₅Zr₀.₅O₂(100) under amorphous Al₂O₃", "stack": "orthorhombic Hf₀.₅Zr₀.₅O₂(100) on amorphous Al₂O₃", "series": ["the O vacancy in a stack of orthorhombic Hf₀.₅Zr₀.₅O₂(100) on amorphous Al₂O₃, by its depth at interface 1, orthorhombic Hf₀.₅Zr₀.₅O₂(100) under amorphous Al₂O₃"], "model": "The clean cell has 285 atoms and is 11.3 × 11.3 Å in the plane. It repeats 13 Å of orthorhombic Hf₀.₅Zr₀.₅O₂ and 11 Å of amorphous Al₂O₃, with no vacuum. The periodic stack has 13 Å of orthorhombic Hf₀.₅Zr₀.₅O₂(100), at its own lattice, and 11 Å of amorphous Al₂O₃, with two abrupt interfaces and no hydrogen. The crystal's longest axis is normal to the interfaces, so it is polarised along them, and not across them. The glass was melted and quenched between the crystal's faces, with springs to keep the crystal whole, on the learned potential NEP89, and then annealed on the learned potential PET-MAD, while a restraint kept the layers from polarising along the normal. This one was chosen from 8 that r²SCAN relaxed, by their energies, gaps, built-in fields and odd coordinations. It was made with Hf, of which Zr then replaced half, in an ordered pattern. r²SCAN aged it by keeping whichever of 322 local disturbances lowered it, and relaxed its atoms and its period. The disorder of so small a cell leaves a built-in field of about 0.3 V/nm in the orthorhombic Hf₀.₅Zr₀.₅O₂, in r²SCAN. It is one model of many possible local structures.", "method": "Plane-wave PAW DFT in our DFT code, with waves that fade out about a cutoff of 510 eV and end at 561, the one k-point (¼, ¼, ¼) and 0.01 eV of Gaussian smearing. The meta-GGA r²SCAN and the screened hybrid HSE06 each relaxed all the atoms, at a fixed lattice. The learned potential PET-MAD, which knows no charge, relaxed 50 starts near this site and proposed 16 forms. Rough neutral single points, and then the relaxed states' orbitals, suggested which charges could be stable with the Fermi level between about 0.2 and 5.9 eV on HSE06's scale below. No charge past ±4 was tried, nor past ±2 in a cell that differs from the clean one only by an O atom or an added H. r²SCAN relaxed the likeliest forms, and some that were built by rule, with the charge +2, +1 or 0. In each charge that it held, it also relaxed any new form among the lowest two that another learned potential found from those forms and 32 or more distortions. That search had two rounds, whose starts and forms are counted together, repeats included. The second had more and other distortions, and handed up to twice as many forms to r²SCAN. HSE06 relaxed the lowest of them and further starts, with the charge +2, +1 or 0. Each charge's lowest state was then solved again, in every functional, with a free spin and a search for lower electronic states. A charge counts only if it stays at the defect. Its periodic images are removed by this study's own solution of Komsa and Pasquarello's model, with a Gaussian charge and a fitted dipole between layers of calculated permittivity, lined up at the far atoms. As a check, HSE06 relaxed each state again in a cell of twice the area, without that search. A layer's band edges are calculated apart, in the same functional on a k-mesh, and lined up by the potential at its inner atoms. They are the bulk material's, and lack a thin layer's confinement, though a monolayer's are those of the lone sheet. A crystal's have r²SCAN's shift from spin–orbit coupling, which nothing else has, and a glass's lie in the tails of its bands. No energy has vibrations or temperature.", "known_errors": "Against 10 measured levels of dangling bonds at Si and SiC under SiO₂, HSE06 was 0.58 eV off on average (28% of the gap). That failed our check, as it did no better between like cases than predicting no change. On Si its +1/0 levels were on average 0.31 eV too low (28%), and its 0/−1 levels 0.13 eV too high (12%). On SiC those of a C adatom over a second-layer C, which may not be the measured centre, were 2.01 eV too high (62%). Against 46 measured levels of main-group defects in bulk crystals, placed in the middle of such stacks' channels, HSE06 gave a value for 43, and was 0.13 eV off on average (7% of the gap). That missed our marks, but beat predicting no change between like cases. Against 24 measured levels of transition metals placed likewise, HSE06 was 0.18 eV off on average (13% of the gap). That passed our check. Against 9 measured levels in insulators, which are less surely assigned, HSE06 gave a value for 7, and was 0.54 eV off on average (8% of the insulator's calculated gap), mostly too low. That missed our marks, but beat predicting no change between like cases. Against 36 measured valence offsets at insulators, HSE06 was 0.73 eV off on average (36% of their size), mostly too low. That missed our marks, but beat predicting no change between like cases. HSE06's isotropic hyperfine couplings were a median of 22% from 9 measured ones. That missed our marks, but beat predicting no change between like cases. A 4×4 k-mesh moved r²SCAN's formation energies of seven defects by up to 0.03 eV (about 1%) in a stack on Si that is 12 Å wide, and a Si vacancy's by 0.18 eV (about 5%) in one of 11 Å. The search for forms had one round unless the method says two, and it can miss a lower one, above all in a glass. After one round, a harder search put some charge over 0.1 eV lower in r²SCAN in 18 of 70 random defects, by 0.55 eV on average (19% of those formation energies) and up to 1.3. After two, a third round did so in 8 of 50 others, by 0.47 eV on average (23% of those formation energies) and up to 1.0. A state with fewer than two unpaired electrons had our DFT code's light search for lower electronic states, and its standard one lowered none of 180 such states. In 139 defects, VASP's r²SCAN levels on the same structures differed by 0.02 eV on average (0.8% of the first layer's HSE06 gap).", "notes": ["No vacancy was annealed. An ionic glass can close up around an ionised one, so charge +2 may reach lower forms, which would raise its levels. In two bulk cells of amorphous IGZO, anneals gained 0.5 to 0.9 eV, though much of that may have been the glass's own ageing.", "In HSE06 the valence band of amorphous Al₂O₃ reaches into the gap of orthorhombic Hf₀.₅Zr₀.₅O₂, to 0.41 eV, so a level or a Fermi level under that lies in that band."], "conventions": "Edges, levels and orbitals count from each functional's own valence edge of orthorhombic Hf₀.₅Zr₀.₅O₂, where that layer comes nearest to the defect. A formation energy has the Fermi level there, and exchanges atoms with O₂ molecules. Atoms keep their numbers in the clean stack. The near atoms' places count from the defect's centre, with z across the layers. Each is at its periodic image nearest that, so a bond may cross the cell's edge. An IAO charge is an atom's charge in our DFT code's intrinsic atomic orbitals. A distortion includes any shift of whole layers against each other, which so small a cell can exaggerate.", "the_site_in_the_clean_stack_in_HSE06": {"atoms": [{"atom": "O217", "bonds_angstrom": ["Al 1.788", "Al 1.826", "Al 1.948"], "bond_angles_degrees": [91.4, 132.0, 135.7], "iao_charge": -0.89}], "distances_between_its_neighbours_angstrom": [2.7, 3.3, 3.46]}, "band_edges_eV": {"HSE06": {"orthorhombic Hf₀.₅Zr₀.₅O₂": {"valence": 0.0, "conduction": 5.57}, "amorphous Al₂O₃": {"valence": 0.41, "conduction": 5.85}}, "HISS": {"orthorhombic Hf₀.₅Zr₀.₅O₂": {"valence": 0.0, "conduction": 6.44}, "amorphous Al₂O₃": {"valence": 0.42, "conduction": 6.92}}, "TASK": {"orthorhombic Hf₀.₅Zr₀.₅O₂": {"valence": 0.0, "conduction": 5.2}, "amorphous Al₂O₃": {"valence": 0.52, "conduction": 6.64}}, "r²SCAN": {"orthorhombic Hf₀.₅Zr₀.₅O₂": {"valence": 0.0, "conduction": 4.45}, "amorphous Al₂O₃": {"valence": 0.5, "conduction": 4.88}}, "G₀W₀ from HSE06, in the bulk crystal, on HSE06's scale, with no like correction to the defect's levels": {"known_error": "G₀W₀'s edges aren't shown to be better than the hybrids'. It has no vertex terms or vibrations, its gap of Si is 1.41 eV, or 26% over the 1.12 measured at room temperature, and a start from r²SCAN made seven crystals' gaps 6 to 15% narrower.", "orthorhombic Hf₀.₅Zr₀.₅O₂": {"valence": -0.77, "conduction": 5.62}}}, "lowest held charges as the Fermi level rises through the gap of orthorhombic Hf₀.₅Zr₀.₅O₂": {"HSE06": ["+2", "0"], "HISS": ["+2", "0"], "TASK": ["+2", "0"], "r²SCAN": ["+2", "0"]}, "charge_transition_levels": [{"charges": "+2/+1", "eV": {"HSE06": 4.59, "HISS": 5.33, "TASK": 4.11, "r²SCAN": 3.68}, "against orthorhombic Hf₀.₅Zr₀.₅O₂": {"in the gap": ["HSE06", "HISS", "TASK", "r²SCAN"]}, "in_HSE06": {"both_charges_can_be_the_lowest": false, "mass_weighted_distortion_angstrom_root_u": 7.9, "note": "The two charges differ in their bonds, so the distortion and any relaxation energy include that rebonding, which may have a barrier.", "from the edges of orthorhombic Hf₀.₅Zr₀.₅O₂, eV": {"over_valence": 4.59, "under_conduction": 0.98}, "from the edges of amorphous Al₂O₃, eV": {"over_valence": 4.17, "under_conduction": 1.26}, "at the fixed atoms of charge +1": {"vertical_level_eV": 1.78, "relaxation_energy_eV": 2.81}, "eV in a cell of twice the area": 4.48}}, {"charges": "+2/0", "eV": {"HSE06": 4.08, "HISS": 4.83, "TASK": 3.69, "r²SCAN": 3.29}, "against orthorhombic Hf₀.₅Zr₀.₅O₂": {"in the gap": ["HSE06", "HISS", "TASK", "r²SCAN"]}, "in_HSE06": {"both_charges_can_be_the_lowest": true, "mass_weighted_distortion_angstrom_root_u": 11.6, "note": "The two charges differ in their bonds, so the distortion and any relaxation energy include that rebonding, which may have a barrier.", "from the edges of orthorhombic Hf₀.₅Zr₀.₅O₂, eV": {"over_valence": 4.08, "under_conduction": 1.48}, "from the edges of amorphous Al₂O₃, eV": {"over_valence": 3.67, "under_conduction": 1.77}, "eV in a cell of twice the area": 4.03}}, {"charges": "+1/0", "eV": {"HSE06": 3.58, "HISS": 4.33, "TASK": 3.28, "r²SCAN": 2.91}, "against orthorhombic Hf₀.₅Zr₀.₅O₂": {"in the gap": ["HSE06", "HISS", "TASK", "r²SCAN"]}, "in_HSE06": {"both_charges_can_be_the_lowest": false, "mass_weighted_distortion_angstrom_root_u": 7.2, "note": "The two charges differ in their bonds, so the distortion and any relaxation energy include that rebonding, which may have a barrier.", "from the edges of orthorhombic Hf₀.₅Zr₀.₅O₂, eV": {"over_valence": 3.58, "under_conduction": 1.99}, "from the edges of amorphous Al₂O₃, eV": {"over_valence": 3.17, "under_conduction": 2.27}, "at the fixed atoms of charge +1": {"vertical_level_eV": 5.28, "relaxation_energy_eV": 1.7}, "at the fixed atoms of charge 0": {"vertical_level_eV": 1.31, "relaxation_energy_eV": 2.27}, "eV in a cell of twice the area": 3.58}}], "U = E(q+1) + E(q−1) − 2E(q), in eV, by q": {"+1": {"HSE06": -1.01, "HISS": -1.0, "TASK": -0.83, "r²SCAN": -0.78}}, "charge_states": [{"charge": "+2", "formation_energy_eV": {"HSE06": -1.65, "HISS": -2.64, "r²SCAN": 0.23}, "in_HSE06": {"net_spin_moment_mu_B": 0, "atoms": [{"atom": "Al197", "bonds_angstrom": {"O282": 1.71, "O242": 1.736, "O207": 1.772, "O251": 1.929, "O284": 2.261}, "iao_charge": 1.35, "iao_charge_in_the_clean_stack": 1.36}, {"atom": "Al172", "bonds_angstrom": {"O223": 1.755, "O228": 1.782, "O261": 1.786, "O274": 1.841}, "bond_angles_degrees": [89.7, 93.1, 112.3, 112.6, 117.9, 127.5], "iao_charge": 1.32, "iao_charge_in_the_clean_stack": 1.34}, {"atom": "Al200", "bonds_angstrom": {"O227": 1.748, "O253": 1.749, "O283": 1.772, "O261": 1.837}, "bond_angles_degrees": [85.6, 99.0, 102.4, 107.4, 111.3, 147.5], "iao_charge": 1.29, "iao_charge_in_the_clean_stack": 1.26}, {"atom": "O149", "bonds_angstrom": {"Al161": 2.007, "Hf49": 2.119, "Zr42": 2.186}, "bond_angles_degrees": [93.3, 103.6, 153.5], "iao_charge": -0.81, "iao_charge_in_the_clean_stack": -0.81}, {"atom": "Al180", "bonds_angstrom": {"O211": 1.78, "O253": 1.79, "O265": 1.835, "O137": 1.862, "O237": 1.883}, "iao_charge": 1.23, "iao_charge_in_the_clean_stack": 1.2}, {"atom": "Al160", "bonds_angstrom": {"O257": 1.732, "O209": 1.75, "O250": 1.753, "O229": 1.77}, "bond_angles_degrees": [98.9, 101.7, 104.4, 106.5, 108.5, 134.7], "iao_charge": 1.35, "iao_charge_in_the_clean_stack": 1.3}, {"atom": "O284", "bonds_angstrom": {"Al183": 1.819, "Al169": 1.922, "Al153": 2.059, "Al197": 2.261}, "bond_angles_degrees": [71.5, 85.6, 93.7, 94.8, 120.9, 153.4], "iao_charge": -0.88, "iao_charge_in_the_clean_stack": -0.89}], "distances_across_the_defect_angstrom": {"Al172–Al200": 3.18, "Al197–Al200": 4.74, "Al197–Al172": 5.34}, "new_bonds_angstrom": {"Al153–O255": 2.05, "Al153–O284": 2.06, "Al172–O274": 1.84, "Al197–O251": 1.93, "Al197–O284": 2.26}, "broken_bonds_angstrom": {"O149–Al180": 2.51, "Al160–O284": 2.79}, "largest_move_of_a_host_atom_angstrom": {"within 5 Å": 1.17, "beyond": 0.3}, "included_correction_for_periodic_images_eV": 0.22, "near_atoms_angstrom": {"Al200": [-1.53, 0.45, -1.54], "O261": [-0.36, -0.84, -2.11], "O283": [-2.16, 1.42, -0.2], "Al195": [-1.79, 1.23, 1.54], "Al172": [-0.12, -2.37, -1.22], "O228": [-1.09, -2.44, 0.27], "O282": [-0.23, 1.81, 2.01], "O254": [1.03, 1.28, -2.18], "Al170": [2.44, 0.83, -1.12], "O212": [-2.1, -0.47, 1.83], "O146": [2.81, -0.7, -0.12], "Al197": [1.47, 1.65, 1.91], "O207": [2.18, 1.95, 0.31], "O242": [2.16, 0.18, 2.52], "O253": [-2.76, -0.78, -1.72], "O243": [0.35, -1.86, 2.82], "O223": [1.57, -2.84, -1.13], "O227": [-1.65, 1.64, -2.82], "O274": [-1.47, -3.23, -2.13], "O251": [1.74, 3.54, 2.2], "Al153": [0.04, 3.38, 3.08], "O211": [-4.7, -0.56, 0.05], "Al180": [-4.42, -1.42, -1.48], "O284": [1.4, 2.22, 4.1], "O237": [-4.09, -3.04, -0.58], "Al183": [0.15, 1.52, 5.21], "O149": [-4.88, 0.93, -2.24], "Zr42": [-3.59, 1.86, -3.74], "Al161": [5.52, 0.86, -0.45], "O137": [-4.11, -2.41, -3.03], "O265": [5.13, -1.32, -1.99], "Hf49": [4.64, 0.52, -3.3], "Al169": [2.9, 3.36, 3.7], "O250": [2.1, 0.06, 5.52], "O257": [4.62, 0.07, 4.42], "Al160": [3.56, 1.02, 5.41], "O229": [3.92, 2.71, 5.04], "O209": [4.15, 0.97, 7.06]}}, "change of HSE06's formation energy in a cell of twice the area, eV": 0.11, "higher_forms_without_the_electronic_search": {"r²SCAN": [{"eV_higher": 0.05, "net_spin_moment_mu_B": 0, "new_bonds_angstrom": {"Al153–O255": 2.0, "Al172–O274": 1.84, "Al197–O251": 1.88, "Al200–O254": 2.13}}, {"eV_higher": 0.78, "net_spin_moment_mu_B": 0, "new_bonds_angstrom": {"O146–Al197": 1.88, "Al153–O255": 2.04, "Al172–O274": 1.87}, "broken_bonds_angstrom": {"O146–Al188": 2.86}}]}}, {"charge": "+1", "formation_energy_eV": {"HSE06": 2.94, "HISS": 2.69, "r²SCAN": 3.92}, "in_HSE06": {"net_spin_moment_mu_B": 1, "atoms": [{"atom": "Al197", "bonds_angstrom": {"O282": 1.736, "O207": 1.748, "O242": 1.761}, "bond_angles_degrees": [107.1, 109.4, 112.9], "iao_charge": 1.08, "iao_charge_in_the_clean_stack": 1.36}, {"atom": "Al172", "bonds_angstrom": {"O223": 1.759, "O228": 1.785, "O261": 1.797, "O274": 1.854}, "bond_angles_degrees": [89.3, 90.9, 111.9, 115.1, 119.3, 126.1], "iao_charge": 1.31, "iao_charge_in_the_clean_stack": 1.34}, {"atom": "Al200", "bonds_angstrom": {"O253": 1.774, "O227": 1.778, "O283": 1.788, "O261": 1.874}, "bond_angles_degrees": [83.0, 96.7, 100.3, 103.0, 108.1, 158.0], "iao_charge": 1.21, "iao_charge_in_the_clean_stack": 1.26}], "distances_across_the_defect_angstrom": {"Al172–Al200": 3.11, "Al197–Al200": 3.7, "Al197–Al172": 4.22}, "new_bonds_angstrom": {"Al172–O274": 1.85}, "largest_move_of_a_host_atom_angstrom": {"within 5 Å": 0.88, "beyond": 0.17}, "hirshfeld_spins": {"Al197": 0.39, "Al200": 0.12, "Al195": 0.07}, "hyperfine_couplings_MHz": [{"atom": "Al197", "isotope": "Al-27", "isotropic": 526.5, "principal_values": [494.5, 494.8, 590.2]}, {"atom": "Al200", "isotope": "Al-27", "isotropic": 60.2, "principal_values": [54.5, 54.7, 71.3]}, {"atom": "O282", "isotope": "O-17", "isotropic": -55.9, "principal_values": [-70.3, -49.0, -48.3]}, {"atom": "O207", "isotope": "O-17", "isotropic": -36.2, "principal_values": [-46.8, -31.1, -30.7]}], "localised_orbitals": [{"eV": 2.52, "spin": "up", "filling": 1.0, "share_on_the_near_atoms": 0.92, "largest_shares": {"Al197": 0.41, "Al200": 0.11}}, {"eV": 4.93, "spin": "down", "filling": 0.0, "share_on_the_near_atoms": 0.84, "largest_shares": {"Al197": 0.3, "Al200": 0.13, "O283": 0.05, "O261": 0.05}}], "included_correction_for_periodic_images_eV": 0.05, "near_atoms_angstrom": {"Al197": [1.01, 0.89, 1.25], "Al200": [-1.47, 0.45, -1.45], "O261": [-0.38, -0.88, -2.2], "Al172": [-0.13, -2.35, -1.2], "O283": [-2.22, 1.46, -0.18], "Al195": [-1.81, 1.23, 1.54], "O228": [-1.12, -2.43, 0.29], "O282": [-0.22, 1.8, 2.07], "O207": [2.04, 1.88, 0.24], "O254": [1.05, 1.28, -2.26], "Al170": [2.45, 0.81, -1.19], "O212": [-2.16, -0.45, 1.88], "O146": [2.83, -0.69, -0.12], "O242": [2.05, 0.12, 2.45], "O253": [-2.73, -0.78, -1.66], "O223": [1.56, -2.82, -1.14], "O243": [0.31, -1.88, 2.85], "O227": [-1.63, 1.63, -2.77], "O274": [-1.48, -3.23, -2.11]}}, "change of HSE06's formation energy in a cell of twice the area, eV": 0.0, "higher_forms_without_the_electronic_search": {"r²SCAN": [{"eV_higher": 0.22, "net_spin_moment_mu_B": 1, "new_bonds_angstrom": {"Al153–O255": 2.04, "Al172–O274": 1.87, "Al197–O251": 1.94}}]}}, {"charge": "0", "formation_energy_eV": {"HSE06": 6.52, "HISS": 7.02, "r²SCAN": 6.82}, "in_HSE06": {"net_spin_moment_mu_B": 0, "atoms": [{"atom": "Al197", "bonds_angstrom": {"O207": 1.779, "O282": 1.787, "O242": 1.798}, "bond_angles_degrees": [102.9, 104.0, 104.5], "iao_charge": 0.93, "iao_charge_in_the_clean_stack": 1.36}, {"atom": "Al172", "bonds_angstrom": {"O228": 1.792, "O223": 1.798, "O261": 1.883}, "bond_angles_degrees": [104.9, 108.9, 112.4], "iao_charge": 0.98, "iao_charge_in_the_clean_stack": 1.34}, {"atom": "Al200", "bonds_angstrom": {"O253": 1.771, "O227": 1.775, "O283": 1.79, "O261": 1.876}, "bond_angles_degrees": [82.8, 96.4, 100.8, 105.3, 109.6, 155.5], "iao_charge": 1.21, "iao_charge_in_the_clean_stack": 1.26}], "distances_across_the_defect_angstrom": {"Al172–Al200": 2.81, "Al197–Al172": 2.87, "Al197–Al200": 3.57}, "largest_move_of_a_host_atom_angstrom": {"within 5 Å": 0.27, "beyond": 0.11}, "localised_orbitals": [{"eV": 1.91, "spin": "both", "filling": 1.0, "share_on_the_near_atoms": 0.93, "largest_shares": {"Al197": 0.28, "Al172": 0.24, "O146": 0.06, "O261": 0.05}}], "included_correction_for_periodic_images_eV": 0.0, "near_atoms_angstrom": {"Al172": [0.24, -1.54, -0.49], "Al197": [0.96, 0.72, 1.14], "Al200": [-1.48, 0.46, -1.45], "O261": [-0.36, -0.88, -2.14], "O228": [-1.12, -2.38, 0.33], "O283": [-2.21, 1.47, -0.17], "Al195": [-1.8, 1.23, 1.54], "O282": [-0.19, 1.77, 2.01], "O207": [2.02, 1.84, 0.25], "O254": [1.07, 1.31, -2.28], "Al170": [2.47, 0.84, -1.2], "O212": [-2.18, -0.43, 1.91], "O146": [2.94, -0.65, -0.11], "O242": [2.04, 0.08, 2.43], "O223": [1.59, -2.66, -0.9], "O253": [-2.72, -0.8, -1.64], "O243": [0.3, -1.92, 2.87], "O227": [-1.64, 1.65, -2.76]}}, "change of HSE06's formation energy in a cell of twice the area, eV": 0.0, "higher_forms_without_the_electronic_search": {"HSE06": [{"eV_higher": 0.19, "net_spin_moment_mu_B": 0, "new_bonds_angstrom": {"Al172–O274": 1.88}}], "r²SCAN": [{"eV_higher": 0.18, "net_spin_moment_mu_B": 0, "new_bonds_angstrom": {"Al172–O274": 1.88}}]}}], "to_add_to_HSE06's_formation_energies_eV": {"with O from amorphous Al₂O₃ that is in equilibrium with the element Al": -5.0}, "agreement_of_the_functionals": {"formation_energies_of_one_sign": "2 of 3"}, "run_times": ["r²SCAN relaxation in our DFT code, 9 runs (284 to 285 atoms): 176 to 430 s each on 16 vCPUs (AMD EPYC, Intel Xeon).", "search of the defect's forms with the learned potential PET-MAD, 2 runs (284 atoms): 311 to 385 s each on 16 vCPUs (AMD EPYC, Intel Xeon).", "r²SCAN single point with a search for lower states in our DFT code (285 atoms): 318 s on 16 vCPUs (AMD EPYC).", "r²SCAN rough single points on the proposed forms in our DFT code, 4 runs (284 atoms): 236 to 271 s each on 16 vCPUs (AMD EPYC 9755, Intel Xeon 6975P-C).", "r²SCAN relaxation in our DFT code, 7 runs (284 to 285 atoms): 13 to 26 s each on one H100.", "relaxations with a learned potential, and not DFT, 6 runs (284 atoms): 9 to 23 s each on one shared H100.", "r²SCAN single point with a search for lower states in our DFT code, 3 runs (284 atoms): 16 to 25 s each on one H100.", "HSE06 relaxation in our DFT code (285 atoms): 685 s on 16 vCPUs (AMD EPYC).", "HSE06 single point with a search for lower states in our DFT code (285 atoms): 51 s on one H200.", "HSE06 relaxation in our DFT code, 8 runs (284 to 570 atoms): 20 to 109 s each on one H100.", "HSE06 single point with a search for lower states in our DFT code, 6 runs (284 atoms): 50 to 62 s each on one H100.", "HISS single point with a search for lower states in our DFT code, 3 runs (284 atoms): 62 to 75 s each on one H100.", "HISS single point with a search for lower states in our DFT code (285 atoms): 72 s on one H200.", "TASK single point with a search for lower states in our DFT code, 3 runs (284 atoms): 17 to 27 s each on one H100.", "TASK single point with a search for lower states in our DFT code (285 atoms): 287 s on 16 vCPUs (AMD EPYC)."]}